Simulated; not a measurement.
{"material": "amorphous Sn₇₄Zn₁₇Ge₉ oxide", "nominal_atomic_percent": {"Ge": 3.18, "O": 64.66, "Sn": 26.15, "Zn": 6.01}, "how_its_cells_were_made": "The learned potential PET-MAD-S 1.6 cooled 6 melts of about 100 atoms (starting temperature 3200 to 3700 K) at 71 to 82 K/ps, with its pressure corrected to DFT's, to 45% of their starting temperature, and then to 300 K in a few ps. VASP, in r²SCAN+rVV10 without spin, then relaxed each glass's atoms and volume at 0 K. Springs kept the hot anions from pairing. So fast a quench leaves more disorder than a real glass has, and the composition may really crystallise or unmix.", "cell": "Number 4 of 6. One cell's values scatter about the glass's.", "atoms_in_the_cell": {"Ge": 3, "O": 64, "Sn": 26, "Zn": 6}, "structure": {"method": "A learned potential's quench, last relaxed in r²SCAN+rVV10 by our DFT code.", "cubic_cell_side_angstrom": 10.807, "positions_angstrom": {"Ge": [[2.58, 2.55, 2.58], [5.46, 8.31, 4.78], [7.29, 3.49, 3.52]], "O": [[9.03, 6.62, 2.17], [0.88, 7.92, 0.9], [9.95, 10.14, 10.5], [6.86, 0.31, 2.1], [10.67, 5.05, 4.71], [2.46, 7.84, 9.63], [9.85, 1.27, 1.54], [6.82, 9.2, 5.92], [8.64, 7.5, 9.93], [7.35, 6.59, 7.93], [7.46, 5.06, 4.16], [2.95, 5.12, 4.58], [10.16, 10.19, 7.37], [2.07, 6.97, 6.57], [2.02, 4.76, 9.58], [7.05, 3.35, 1.8], [5.24, 8.85, 8.47], [0.16, 7.59, 3.76], [7.74, 1.06, 7.45], [3.97, 3.77, 6.74], [2.18, 1.34, 6.27], [1.29, 4.34, 7.01], [9.45, 9.4, 4.87], [9.81, 3.77, 9.25], [9.25, 4.96, 6.99], [9.92, 4.03, 2.14], [4.59, 1.37, 1.22], [3.33, 1.34, 3.68], [6.69, 8.28, 3.28], [1.48, 10.23, 1.91], [1.33, 3.01, 3.79], [1.58, 5.39, 1.92], [8.64, 2.54, 4.25], [10.71, 0.68, 4.1], [4.76, 0.8, 6.62], [3.37, 6.99, 1.11], [5.94, 2.49, 4.22], [4.47, 9.43, 0.97], [5.86, 6.78, 10.75], [8.54, 7.08, 5.42], [5.0, 3.84, 10.06], [10.18, 7.32, 7.61], [0.08, 1.38, 9.37], [7.7, 0.87, 10.34], [2.64, 9.93, 7.54], [10.37, 2.14, 6.87], [5.49, 5.71, 2.18], [4.14, 8.73, 5.98], [6.9, 3.73, 6.68], [10.49, 5.87, 10.54], [1.49, 2.24, 1.26], [2.34, 10.7, 10.27], [4.25, 7.67, 3.43], [7.87, 9.44, 8.33], [7.86, 4.84, 10.36], [5.14, 0.57, 9.14], [9.43, 9.29, 2.24], [5.67, 6.64, 5.51], [4.26, 6.19, 8.01], [4.92, 10.18, 4.17], [6.92, 9.25, 0.3], [1.53, 9.8, 5.07], [2.59, 2.49, 8.82], [3.76, 3.75, 2.23]], "Sn": [[5.41, 7.75, 1.69], [0.35, 9.56, 3.45], [2.56, 8.96, 0.56], [9.07, 5.77, 8.92], [3.75, 4.35, 8.66], [0.67, 0.66, 0.38], [3.5, 5.69, 2.8], [0.37, 0.49, 6.05], [1.64, 6.23, 0.0], [7.33, 5.6, 6.11], [5.25, 1.02, 3.06], [6.17, 4.72, 0.55], [6.79, 7.91, 9.4], [8.63, 7.94, 3.62], [5.75, 0.17, 0.19], [3.32, 7.99, 7.8], [3.22, 0.67, 8.57], [0.64, 3.12, 8.42], [9.09, 0.38, 8.84], [0.31, 6.01, 6.36], [8.49, 10.61, 1.09], [3.36, 10.58, 5.44], [6.23, 10.44, 7.43], [8.9, 8.64, 6.69], [10.31, 2.4, 3.17], [10.71, 5.75, 2.9]], "Zn": [[3.93, 5.83, 6.03], [9.45, 4.06, 0.34], [8.6, 2.85, 6.57], [5.42, 2.67, 6.16], [2.27, 3.45, 5.53], [9.79, 7.7, 0.57]]}}, "density": {"method": "The volume that VASP's r²SCAN+rVV10 gave after the learned potential's quench.", "known_error": "It was 4% from the measured density (root mean square) in 45 oxide glasses and dense films.", "g_per_cm3": 6.21}, "thermal_conductivity": {"method": "Calculated by the harmonic theory of Allen and Feldman, in r²SCAN+rVV10 without spin, by our plane-wave PAW DFT code. That relaxed the cell's atoms again at its volume, to 0.003 eV/Å, and found its force constants by perturbation theory, at 500 eV and Γ. They were interpolated to 4×4×4 wavevectors, with the long-ranged forces of the Born charges. A mode's diffusivity sums its couplings to the others by the heat flux, and we gave that sum's delta function a Gaussian's standard deviation of 1.1 meV, which is four spacings of the lower half of the modes. The modes have Bose–Einstein statistics, and the structure is frozen at every temperature. Anharmonicity, the long free paths of sound waves, any electrons' heat and a film's interfaces are left out.", "known_error": "It usually reads low, and it failed its check on films. For about 55 bulk oxide glasses at room temperature, it gave a median 0.8 of the measured value, and 0.65 to 1.1 for eight in ten. About a quarter of those were measured as diffusivities, which we multiplied by our own heat capacities. For 19 oxide and nitride films the median was 0.8 too, but that range was 0.5 to 1.6, and it predicted the changes between one laboratory's films no better than assuming none. In–Zn and In–Ga–Zn oxides read 0.45 to 0.75, and no oxide of Hf or Zr could be checked. Other temperatures are nearly unchecked, and the cold values can be much lower still, as Si₃N₄'s was at 100 K.", "at_300_k_w_per_m_k": 0.756, "along_x_y_and_z_at_300_k_w_per_m_k": [0.78, 0.719, 0.767], "by_temperature_w_per_m_k": {"100 K": 0.416, "150 K": 0.552, "200 K": 0.645, "250 K": 0.71, "300 K": 0.756, "400 K": 0.812, "500 K": 0.843, "600 K": 0.862}}, "dielectric_response": {"method": "Perturbation theory in r²SCAN+rVV10 by our DFT code, on a shifted 2×2×2 mesh, with the ions' part from the harmonic modes at Γ. One soft mode can dominate that part in a cell.", "known_error": "These weren't themselves checked against measurements. In 356 oxide cells both constants were a median 2% above those of a method in VASP, whose static constant erred by about 25% against measured oxides. That one was 1.6 to 1.8 times too high for five of nine films with much La or Zr, and only 0.4 to 0.6 of the four highest measured constants, those of Nb₂O₅, SrTa₂O₆, LaLuO₃ and a bismuth borate.", "electronic_dielectric_constant": 4.16, "static_dielectric_constant": 15.8, "mean_born_charges_e": {"Ge": 3.76, "O": -2.04, "Sn": 4.07, "Zn": 2.25}}, "run_times": ["r²SCAN+rVV10 relaxation, perturbation theory with a field and Allen–Feldman sums in our DFT code (99 atoms): 662 s on 16 vCPUs (AMD EPYC)."]}